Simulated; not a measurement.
{"formula": "C8H12CuN6O6S2", "space_group": "P2_1/c", "property": "electric field gradients and quadrupole couplings", "method": {"name": "r²SCAN+rVV10", "program": "dft", "known_error": "In our tests on 74 crystals, none a known magnet or with a U, 83 quadrupole couplings lay typically 10% from the measured ones, but small ones can be far off, and in four salts with nearly degenerate d orbitals Fe's Mössbauer splittings were mostly 1.6 to 3 times too large."}, "notes": ["The gradients are for atoms at rest. Vzz is the tensor's principal value of largest size. A coupling is the size of eQVzz/h, for the isotope's tabulated quadrupole moment Q (Stone, IAEA, INDC(NDS)-0833, 2021). A site's number counts its element's sites in the structure's order.", "The gradients are those of the magnetic state, whose order, uneven filling of the orbitals or slight distortion can give a site a gradient or an asymmetry that the structure's symmetry forbids. Where it makes a site's atoms differ, the largest is given. An NQR line leaves out the hyperfine field of that order, which would split it.", "Our tests had no ²H, and no ¹⁴N in a molecule. Where water or a CH₃, NH₃ or NH₄ group turns, a measured coupling is an average, and can be far smaller.", "The remaining notes are on the crystal's structure and ground state.", "Without a U, the gap in r²SCAN+rVV10 of a compound with moments on an open d shell can be several times too narrow.", "r²SCAN+rVV10 can choose the wrong magnetic order, or give one to a crystal that really has none."], "caution": "Some of these results are doubtful; see the notes after them.", "structure": {"cell": {"a": 6.512, "b": 15.199, "c": 8.079, "beta": 113.31}, "sites": [["Cu", "2a", 0, 0, 0], ["C", "4e", 0.0882, 0.1126, 0.7407], ["C", "4e", 0.2104, 0.7166, 0.8122], ["C", "4e", 0.2766, 0.0564, 0.748], ["C", "4e", 0.379, 0.7121, 0.3685], ["O", "4e", 0.0812, 0.0899, 0.2918], ["O", "4e", 0.2971, 0.0453, 0.1608], ["O", "4e", 0.441, 0.1103, 0.4204], ["N", "4e", 0.035, 0.598, 0.667], ["N", "4e", 0.2045, 0.656, 0.6966], ["N", "4e", 0.2739, 0.0831, 0.2964], ["H", "4e", 0.2252, 0.0133, 0.6301], ["H", "4e", 0.2991, 0.6477, 0.3366], ["H", "4e", 0.3312, 0.0153, 0.8681], ["H", "4e", 0.418, 0.095, 0.7488], ["H", "4e", 0.4772, 0.7148, 0.5134], ["H", "4e", 0.4892, 0.7199, 0.2974], ["S", "4e", 0.0016, 0.7041, 0.8926]], "relaxed_in": "r²SCAN+rVV10", "starting_structure": "a measured one from the Crystallography Open Database"}, "values": {"sites": {"Cu": {"Vzz_1e21_V_per_m2": 5.91, "asymmetry": 0.84, "Vzz_axis": "towards a neighbouring O", "isotope": "63Cu", "quadrupole_coupling_size_MHz": 31.4, "highest_NQR_line_MHz": 17.5}, "C1": {"Vzz_1e21_V_per_m2": -2.6, "asymmetry": 0.5}, "C2": {"Vzz_1e21_V_per_m2": -2.73, "asymmetry": 0.25}, "C3": {"Vzz_1e21_V_per_m2": 1.63, "asymmetry": 0.28}, "C4": {"Vzz_1e21_V_per_m2": 1.49, "asymmetry": 0.16}, "O1": {"Vzz_1e21_V_per_m2": 21.1, "asymmetry": 0.86, "isotope": "17O", "quadrupole_coupling_size_MHz": 13.1, "highest_NQR_line_MHz": 3.53}, "O2": {"Vzz_1e21_V_per_m2": 21.6, "asymmetry": 0.23, "isotope": "17O", "quadrupole_coupling_size_MHz": 13.4, "highest_NQR_line_MHz": 3.96}, "O3": {"Vzz_1e21_V_per_m2": -20.8, "asymmetry": 0.95, "isotope": "17O", "quadrupole_coupling_size_MHz": 12.9, "highest_NQR_line_MHz": 3.44}, "N1": {"Vzz_1e21_V_per_m2": 5.74, "asymmetry": 0.76, "isotope": "14N", "quadrupole_coupling_size_MHz": 2.84, "highest_NQR_line_MHz": 2.67}, "N2": {"Vzz_1e21_V_per_m2": -8.73, "asymmetry": 0.6, "isotope": "14N", "quadrupole_coupling_size_MHz": 4.32, "highest_NQR_line_MHz": 3.89}, "N3": {"Vzz_1e21_V_per_m2": 0.99, "asymmetry": 0.14, "isotope": "14N", "quadrupole_coupling_size_MHz": 0.49, "highest_NQR_line_MHz": 0.385}, "H1": {"Vzz_1e21_V_per_m2": 2.77, "asymmetry": 0.04, "isotope": "2H", "quadrupole_coupling_size_MHz": 0.191, "highest_NQR_line_MHz": 0.145}, "H2": {"Vzz_1e21_V_per_m2": 2.79, "asymmetry": 0.03, "isotope": "2H", "quadrupole_coupling_size_MHz": 0.193, "highest_NQR_line_MHz": 0.146}, "H3": {"Vzz_1e21_V_per_m2": 2.84, "asymmetry": 0.05, "isotope": "2H", "quadrupole_coupling_size_MHz": 0.196, "highest_NQR_line_MHz": 0.149}, "H4": {"Vzz_1e21_V_per_m2": 2.7, "asymmetry": 0.05, "isotope": "2H", "quadrupole_coupling_size_MHz": 0.187, "highest_NQR_line_MHz": 0.143}, "H5": {"Vzz_1e21_V_per_m2": 2.84, "asymmetry": 0.05, "isotope": "2H", "quadrupole_coupling_size_MHz": 0.196, "highest_NQR_line_MHz": 0.15}, "H6": {"Vzz_1e21_V_per_m2": 2.84, "asymmetry": 0.05, "isotope": "2H", "quadrupole_coupling_size_MHz": 0.196, "highest_NQR_line_MHz": 0.149}, "S": {"Vzz_1e21_V_per_m2": 15.1, "asymmetry": 0.45, "isotope": "33S", "quadrupole_coupling_size_MHz": 25.3, "highest_NQR_line_MHz": 13.1}}}, "ground_state": {"method": "r²SCAN+rVV10", "program": "dft", "energy_above_hull_meV_per_atom": 465, "magnetic_order": "ferromagnetic", "kind_of_order_is_decided_in_this_method": false}, "notes_on_the_results": {"notes": ["By Löwdin's projections, Cu's d orbitals hold 9.33 electrons, and dxy + dx²−y² − (dxz + dyz)/2 − dz² is +0.28, with z along the axis of Vzz. These counts move charge from anions to cations, so they compare only between sites with like neighbours, and to about 0.03 electron. A positive imbalance makes Vzz more positive, but uneven p orbitals, which aren't counted, often outweigh it.", "Where the asymmetry is near 1, Vzz's sign and axis say little.", "The remaining notes are on the crystal's structure and ground state.", "The magnetic order is undecided, since the lowest states are too close to rank with confidence."]}, "run_times": {"this_property": ["r²SCAN+rVV10 single point with electric field gradients (70 atoms, 60 k-points, spin-polarised): 3.8 min on 16 vCPUs (Intel Xeon).", "r²SCAN+rVV10 single point (70 atoms, 60 k-points, spin-polarised): 3.4 min on 16 vCPUs (Intel Xeon).", "Together these used 1.9 vCPU-hours."]}}